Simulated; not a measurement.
{"formula": "LaB2C2", "space_group": "P4/mbm", "property": "Seebeck coefficient against doping and temperature", "of": {"carriers": "holes"}, "method": {"name": "Boltzmann equation at a constant relaxation time, on HSE06's bands with spin–orbit coupling, as our own script fitted them to its levels and r²SCAN's", "program": "The DFT code and BoltzTraP2 26.3.1", "known_error": "In our tests on five undoped semimetals at 300 K, it had the wrong sign in two, and missed the measured coefficients by 8 to 79 μV/K, while it gave another, Fe₂VAl, a false gap of about 1 eV. In later tests with the DFT code on ScAs and WSi₂, whose bands overlap by over 1 eV, it had the right signs, and missed their small coefficients by up to 7 μV/K. Our only test on a doped crystal whose bands overlap by over 0.1 eV in r²SCAN was Cu₃SbSe₄, which is really a semiconductor, and there it missed measured coefficients by up to 370 μV/K."}, "notes": ["Each mass is that of one parabolic band with as many holes and the same conductivity or Seebeck coefficient. Those are of the holes alone, and count the undoped crystal's own among them. The Seebeck mass is null where no such band was found.", "The values without an axis are for grains of all orientations side by side.", "While one sign of carrier conducts, the coefficient depends on how the relaxation time changes with energy, and not on its length. The second set of values has scattering in proportion to the density of states, which in doped crystals missed measurements by more, nearly always falling short, and sometimes had the wrong sign. Among undoped semimetals it had the measured sign in CoSi, NbP, NbAs, TaAs and ScAs, but on r²SCAN's bands not in Fe₂VAl.", "Doping only moves the Fermi level in the static crystal's bands, which is crude at 10²¹ per cm³. Phonon drag and polarons are left out, and whether the crystal can be so doped or so heated isn't calculated."], "caution": "Some of these results are doubtful; see the notes after them.", "values": {"seebeck_coefficient_microvolt_per_K": null}, "structure": {"cell": {"a": 5.39, "c": 4}, "sites": [["La", "2a", 0, 0, 0], ["B", "4h", 0.1379, 0.6379, 0.5], ["C", "4h", 0.339, 0.839, 0.5]], "relaxed_in": "r²SCAN", "starting_structure": "a measured one from the Crystallography Open Database"}, "ground_state": {"method": "r²SCAN", "program": "dft", "energy_above_hull_meV_per_atom": 0, "magnetic_order": "none"}, "notes_on_the_results": {"notes": ["The fit to HSE06's levels misses by more than our check allows. The interpolation misses further points by about 16 meV, which is more than our check allows. So the figures are only a guide, and aren't counted as this crystal's values.", "The bands are r²SCAN's, corrected by a fit to HSE06's own levels at 100 k-points. Near the edges the fit misses a point that is left out of it by about 38 meV, on average.", "The bands have an overlap of 1.93 eV, against an overlap of 1.70 eV in r²SCAN with spin–orbit coupling. A narrow gap or an overlap can change much with the method, and these results with it. HSE06 places f bands only roughly, so these results would be unreliable if the narrow f bands of La lay near a band edge, which this calculation doesn't tell.", "Within 0.3 eV of their top, the valence bands have maxima at a point near k = (0.5, 0.5, 0.28) (2 valleys) and at a point near k = (0.5, 0, 0.09) (4 valleys, 0.18 eV lower). Here k is in the reciprocal axes of the conventional cell. Valleys with a barrier of under 15 meV between them count as one.", "BoltzTraP2 interpolated the bands from 741 k-points that symmetry leaves distinct, and misses further points in and around the overlap by about 16 meV.", "If the real crystal has a gap, even HSE06 may leave it too narrow or closed, since the structure was relaxed without one, which can move the bonds that set it.", "The undoped crystal's own electrons and holes change the coefficient by 10 μV/K or more up to 10²¹ per cm³ at 300 K, up to 10²¹ at 600 K and up to 10²¹ at 900 K, and the second set's often at heavier doping and lower temperature too. Those values, of which some even have their sign reversed, hang on the overlap, and on giving electrons and holes the same relaxation time.", "The undoped values hang on the overlap, and the coefficient above all on the assumption that electrons and holes have the same relaxation time.", "No doping that was calculated gives the coefficient the carriers' own sign, so they have no power factor."]}, "run_times": {"this_property": ["r²SCAN+SOC single point with band energies, 11 runs (10 atoms, 432 k-points): from 9 s (bands at 12 k-points) to 19 s (bands at 126 k-points) on 16 vCPUs (AMD EPYC), summing to 2.6 min.", "Gaussian-process model of a hybrid's correction to the bands, 5 runs: 1 to 2 s each on 4 vCPUs (AMD EPYC), summing to 6 s.", "HSE06+SOC single point with band energies, 4 runs (10 atoms, 54 k-points, light settings): from 6.7 min (bands at 20 k-points) to 9.7 min (bands at 28 k-points) on 16 vCPUs (AMD EPYC), summing to 31 min.", "BoltzTraP2, band interpolation and Boltzmann transport (10 atoms, 10 bands, 741 irreducible k-points): 22 s on 4 vCPUs (AMD EPYC).", "BoltzTraP2, band interpolation and search for valleys (10 atoms, 10 bands, 741 irreducible k-points): 18 s on 4 vCPUs (AMD EPYC).", "Together these used 9.0 vCPU-hours."]}}